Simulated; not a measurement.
{"formula": "Sc8PdCu2", "space_group": "C2/m", "property": "plasma frequency and Fermi velocity", "method": {"name": "r²SCAN", "program": "The DFT code and BoltzTraP2 26.3.1", "known_error": "In our tests on 28 metals, its plasma frequencies missed the measured ones by 13% in the median and were mostly too high, most of all in the magnets Fe and FeSn, at 1.7 and 2.6 times the measured."}, "notes": ["BoltzTraP2 interpolated the bands from 350 irreducible k-points. The sums over the Fermi surface are at 300 K, without spin–orbit coupling. The plasma frequency is Drude's, unscreened. All electrons are taken to have one mean free path λ, which isn't calculated. Correlations that make electrons heavier are left out.", "These are the figures of the magnetic order that is given, and can change much with that order."], "caution": "The crystal's structure or ground state is in some doubt; see the notes after the results.", "structure": {"cell": {"a": 16.02, "b": 4.738, "c": 6.309, "beta": 108.92}, "sites": [["Sc", "4i", 0.0938, 0, 0.4553], ["Sc", "4i", 0.1715, 0, 0.9778], ["Sc", "4i", 0.3038, 0, 0.6853], ["Sc", "4i", 0.4692, 0, 0.2184], ["Pd", "2a", 0, 0, 0], ["Cu", "4i", 0.3194, 0, 0.2922]], "relaxed_in": "r²SCAN", "starting_structure": "a calculated one from the Alexandria database"}, "values": {"plasma_frequency_eV": 1.3, "rms_fermi_velocity_1e5_m_per_s": 1.52, "resistivity_times_mean_free_path_1e-16_ohm_m2": 47.1, "lowest_plasma_frequency_eV": 1.11, "highest_plasma_frequency_eV": 1.49, "resistivity_times_mean_free_path_along_best_axis_1e-16_ohm_m2": 34.0, "resistivity_times_mean_free_path_along_worst_axis_1e-16_ohm_m2": 67.4}, "ground_state": {"method": "r²SCAN", "program": "dft", "energy_above_hull_meV_per_atom": 25, "magnetic_order": "antiferromagnetic", "kind_of_order_is_decided_in_this_method": false}, "notes_on_the_results": {"notes": ["The plasma frequency is 1.49 eV along b, 1.28 at 12° from the normal to the ab plane and 1.11 at 12° from a, with a root mean square of 1.30. On their own k-mesh, these sums have 0.58 states per eV and atom at the Fermi level.", "The resistivity times λ is 34.0 × 10⁻¹⁶ Ω m² along b, 51.4 at 32° from [101] and 67.4 at 17° from [10−1], with a harmonic mean of 47.1.", "The remaining notes are on the crystal's structure and ground state.", "The magnetic order is undecided, since the lowest states are too close to rank with confidence. DFT often gives a metal weak moments that the real one lacks, so this one's may not be real."]}, "run_times": {"this_property": ["r²SCAN single point with band energies, 6 runs (22 atoms, 216 k-points, spin-polarised): from 96 s (bands at 52 k-points) to 3.1 min (bands at 320 k-points) on 16 vCPUs (AMD EPYC), summing to 14 min.", "BoltzTraP2, band interpolation and Boltzmann transport, 3 runs (22 atoms): from 4 s (30 bands, 52 irreducible k-points) to 5 s (32 bands, 350 irreducible k-points) on 4 vCPUs (AMD EPYC), summing to 13 s.", "Together these used 3.8 vCPU-hours."]}}